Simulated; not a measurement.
{"material": "amorphous SiO₂/largely crystalline HfO₂ with an oxide layer of 50% Ba and 50% Sr", "family": "dipole layers between amorphous silica and largely crystalline hafnia", "design": {"dopant": "Ba", "codopant": "Sr", "share": 50}, "added_cations_1e14_per_cm2": {"Ba": 3.63, "Sr": 3.63}, "method": "Learned potentials made this structure. NEP89 quenched the two films, and PET-MAD relaxed them, and then, with every mass set to 25 u, melted the middle of the stack at 5000 K, held it at 3200 K for 4.5 ps, cooled it to 1400 K in 9 ps and then to 100 K, and relaxed it. r²SCAN at 500 eV (PAW, Γ point, dipole correction) then relaxed it for up to 12 steps, towards 0.12 eV/Å. Atoms tagged 0 stayed where the potentials put them, and those tagged 2 moved as one body. The undoped stacks' and crystalline oxides' values were calculated beforehand in the DFT code, with the same PAW files. A threshold shift is the vacuum step of a blank, which is the same stack with a layer of HfO₂, less this stack's.", "check_against_measurements": "This method missed its check: for six elements, differences between mean shifts were 0.32 V off, where 0.25 was allowed and predicting no change gives 0.44. That supports a large change's direction, and not its size. The other quantities are unchecked. No measured shift was compared for Ba. Measured with Sr alone, in other stacks: the most negative of five caps of unknown dose (Kirsch et al., Applied Physics Letters, 2008), whose shifts were 0.25 to 0.6 V in size (Sivasubramani et al., VLSI Symposium 2007).", "limits": "There is no silicon channel, gate metal or fixed charge, and the layer was put at the interface by hand. The potentials have no explicit long-range electrostatics. PET-MAD's energies favour large dipoles more than r²SCAN's do, so it probably exaggerates differences between layers. The slab's free faces can set its gap. The melt's height is fixed by an assumed volume for each oxide, which the added thickness mostly repeats.", "note": "This is one small glass. Its step scatters from glass to glass by 0.6 to 1.2 V, depending on the layer, so only the mean of many is a prediction. A state's shares are as the DFT code divides it among the atoms, and another division would give other shares.", "zero_of_the_shifts": "The blank only adds HfO₂ to HfO₂, which should shift nothing, yet its vacuum step lies 0.26 ± 0.05 V from that of the stack with no layer, for an unknown cause. So the zero of these shifts is unsure by about that much, and those from the blank were mostly more negative than the measured ones.", "threshold_shift_of_all_cells_V": {"mean": -1.174, "standard_error": 0.09, "cells": 127, "mean_from_the_stack_with_no_layer": -0.912}, "r2SCAN": {"vacuum_step_hafnia_less_silica_eV": 0.679, "slab_gap_eV": 3.688, "highest_filled_state_shares": {"O": 0.95, "Si": 0.0, "Hf": 0.05, "Sr": 0.0, "Ba": 0.0}, "lowest_empty_state_shares": {"O": 0.71, "Si": 0.25, "Hf": 0.01, "Sr": 0.01, "Ba": 0.02}, "threshold_shift_V": -2.074, "largest_force_left_eV_per_angstrom": 0.082, "dopants": {"Ba": {"effective_coordination_number": 6.23, "oxygen_bond_angstrom": 2.73, "share_of_its_oxygens_on_Si": 0.56, "share_of_its_oxygens_on_Hf": 0.48}, "Sr": {"effective_coordination_number": 4.97, "oxygen_bond_angstrom": 2.466, "share_of_its_oxygens_on_Si": 0.53, "share_of_its_oxygens_on_Hf": 0.59}}, "Si_O_Si_bridges": 41, "oxygens_on_one_Si": 14, "O_O_bonds": 0}, "structure_from_the_learned_potentials": {"cell_angstrom": [10.5, 10.5, 30.0], "elements": "O O Si O Si O O O O O Si Si O O O O O O O Si O O Si O O O O O Si O O O O Si O Si O Si O O Si O O O Si O O O Si O Si Si Si Si Si O O O O O O O O O Si Si Si Si O Si O Si O O O Hf O O O O O O O Hf Hf O O O O O Hf Hf O O O O O O Hf Hf O O Hf O Hf O O Hf Hf O Hf Hf O O Hf O Hf O O Hf O O O O O O Hf O Hf O O Hf O O O Hf O Hf Hf O O Hf Hf O O O Sr O Ba Sr O Ba O O O Sr O Ba Ba Sr", "tags": "1110110010000111110001001100101010111010100110110100000000110000011111112122121211122221112122111121111112211221122212222121222211221112112221121111111111111111", "positions_angstrom": [[1.292, 3.613, 12.308], [10.331, 4.254, 9.86], [1.18, 0.694, 9.443], [2.556, 7.418, 8.956], [1.379, 3.634, 14.064], [3.497, 1.088, 16.769], [2.048, 0.667, 8.129], [3.734, 3.728, 6.195], [1.342, 9.681, 10.019], [0.396, 8.59, 7.911], [4.088, 7.032, 8.605], [5.14, 9.681, 7.076], [4.251, 5.845, 7.518], [2.532, 10.085, 12.704], [3.821, 2.231, 12.554], [4.484, 5.726, 15.706], [0.392, 7.402, 10.359], [0.173, 5.796, 12.155], [7.866, 5.01, 7.806], [4.957, 4.532, 6.88], [5.914, 10.472, 8.278], [8.073, 0.038, 9.76], [1.022, 4.642, 8.769], [4.654, 8.32, 7.816], [3.736, 8.656, 14.552], [6.375, 8.761, 10.372], [7.579, 8.41, 8.107], [7.849, 2.363, 8.546], [7.55, 3.249, 11.464], [9.134, 9.117, 6.034], [8.835, 2.306, 11.018], [1.551, 3.405, 7.857], [7.119, 4.242, 10.174], [1.189, 8.236, 9.259], [5.325, 4.706, 13.389], [0.455, 7.411, 12.022], [6.449, 6.601, 12.014], [7.139, 3.821, 8.626], [7.302, 6.154, 14.524], [9.204, 5.132, 5.663], [0.746, 4.665, 11.187], [6.347, 9.361, 6.001], [3.873, 10.435, 6.403], [2.016, 4.989, 10.068], [5.562, 7.615, 11.148], [7.524, 7.031, 5.92], [5.077, 3.106, 15.526], [1.295, 2.014, 14.152], [2.306, 0.413, 6.545], [1.799, 1.738, 10.468], [7.704, 5.474, 6.258], [7.001, 9.549, 9.101], [0.225, 5.644, 6.051], [2.143, 3.384, 6.315], [7.676, 8.526, 6.481], [5.615, 3.677, 8.097], [6.231, 4.824, 5.851], [2.024, 1.841, 5.812], [4.856, 6.662, 9.978], [10.2, 1.176, 9.026], [0.423, 7.21, 5.595], [0.58, 5.734, 7.645], [1.295, 9.807, 5.879], [1.266, 4.502, 5.486], [0.193, 8.676, 6.32], [6.787, 5.492, 13.198], [4.479, 4.424, 14.816], [8.741, 1.493, 9.599], [7.834, 4.367, 12.601], [7.587, 1.085, 15.833], [2.019, 7.534, 12.645], [3.177, 8.648, 13.046], [9.16, 6.839, 22.679], [9.576, 7.777, 19.533], [7.41, 9.592, 24.453], [5.663, 8.303, 24.073], [3.673, 7.995, 17.338], [2.164, 4.319, 22.489], [0.308, 5.202, 20.744], [3.914, 1.909, 24.512], [6.044, 0.507, 15.948], [9.699, 2.586, 19.523], [8.998, 5.295, 18.724], [9.166, 3.06, 24.077], [0.412, 0.475, 22.978], [5.668, 4.311, 22.492], [0.416, 1.909, 24.506], [5.69, 6.048, 18.847], [0.446, 10.388, 20.864], [3.824, 0.42, 20.853], [9.161, 8.304, 24.071], [5.14, 1.955, 17.248], [3.907, 9.593, 24.447], [7.411, 7.151, 24.5], [7.542, 2.188, 17.123], [1.928, 10.097, 18.441], [3.97, 5.476, 20.785], [7.522, 0.415, 20.882], [7.412, 5.72, 22.973], [2.788, 9.736, 16.69], [7.406, 5.592, 20.841], [2.287, 5.433, 18.47], [9.098, 9.491, 20.424], [8.621, 10.386, 15.959], [2.283, 9.56, 20.281], [3.909, 7.153, 24.499], [3.912, 4.348, 24.445], [7.953, 1.589, 19.054], [2.174, 1.461, 12.397], [0.408, 9.594, 24.444], [3.91, 5.722, 22.973], [0.509, 6.31, 18.983], [4.752, 3.26, 18.85], [7.416, 1.907, 24.514], [3.912, 0.475, 22.985], [0.414, 4.35, 24.44], [7.616, 6.877, 19.047], [5.666, 9.562, 22.494], [2.163, 6.841, 22.675], [5.666, 3.057, 24.08], [2.165, 1.589, 22.691], [4.23, 8.54, 20.001], [5.662, 6.835, 22.683], [1.855, 7.644, 19.77], [2.159, 9.565, 22.489], [9.164, 4.314, 22.49], [2.165, 3.061, 24.075], [5.665, 1.586, 22.698], [5.633, 9.946, 20.317], [7.823, 1.763, 14.4], [9.163, 1.59, 22.693], [7.414, 0.472, 22.986], [9.056, 10.485, 18.762], [7.216, 3.127, 20.178], [0.142, 6.623, 17.088], [2.161, 8.305, 24.068], [7.137, 8.544, 20.07], [5.646, 4.484, 20.198], [0.411, 5.724, 22.967], [7.416, 4.348, 24.448], [9.156, 9.564, 22.493], [9.024, 4.189, 20.404], [3.688, 6.797, 19.018], [0.412, 7.154, 24.495], [9.966, 8.36, 12.75], [2.896, 4.202, 14.322], [8.88, 5.174, 16.113], [1.195, 9.388, 15.701], [4.407, 3.908, 10.872], [5.609, 1.227, 13.631], [7.73, 7.367, 17.206], [2.024, 6.57, 15.48], [6.302, 2.31, 11.638], [0.336, 4.495, 14.841], [4.44, 8.356, 12.027], [9.843, 8.895, 17.158], [5.961, 0.677, 18.768], [2.222, 3.189, 20.019], [9.946, 0.047, 13.889], [5.802, 7.71, 15.822]]}, "structure_after_r2SCAN": {"cell_angstrom": [10.5, 10.5, 30.0], "elements": "O O Si O Si O O O O O Si Si O O O O O O O Si O O Si O O O O O Si O O O O Si O Si O Si O O Si O O O Si O O O Si O Si Si Si Si Si O O O O O O O O O Si Si Si Si O Si O Si O O O Hf O O O O O O O Hf Hf O O O O O Hf Hf O O O O O O Hf Hf O O Hf O Hf O O Hf Hf O Hf Hf O O Hf O Hf O O Hf O O O O O O Hf O Hf O O Hf O O O Hf O Hf Hf O O Hf Hf O O O Sr O Ba Sr O Ba O O O Sr O Ba Ba Sr", "tags": "1110110010000111110001001100101010111010100110110100000000110000011111112122121211122221112122111121111112211221122212222121222211221112112221121111111111111111", "positions_angstrom": [[1.165, 3.529, 12.285], [10.301, 4.213, 9.808], [1.184, 0.691, 9.45], [2.556, 7.418, 8.956], [1.188, 3.501, 14.038], [3.186, 0.747, 16.942], [2.048, 0.667, 8.129], [3.734, 3.728, 6.195], [1.348, 9.676, 10.019], [0.396, 8.59, 7.911], [4.088, 7.032, 8.605], [5.14, 9.681, 7.076], [4.251, 5.845, 7.518], [2.502, 9.968, 12.788], [3.698, 2.137, 12.591], [4.272, 5.506, 15.818], [0.348, 7.379, 10.299], [0.063, 5.754, 12.095], [7.866, 5.01, 7.806], [4.957, 4.532, 6.88], [5.914, 10.472, 8.278], [8.067, 0.037, 9.758], [1.022, 4.642, 8.769], [4.654, 8.32, 7.816], [3.552, 8.319, 14.574], [6.38, 8.71, 10.369], [7.579, 8.41, 8.107], [7.849, 2.363, 8.546], [7.468, 3.207, 11.474], [9.134, 9.117, 6.034], [8.784, 2.304, 11.038], [1.551, 3.405, 7.857], [7.085, 4.213, 10.183], [1.189, 8.236, 9.259], [5.182, 4.53, 13.502], [0.402, 7.362, 11.961], [6.288, 6.479, 12.063], [7.139, 3.821, 8.626], [7.121, 6.064, 14.59], [9.204, 5.132, 5.663], [0.667, 4.604, 11.175], [6.347, 9.361, 6.001], [3.873, 10.435, 6.403], [1.973, 4.972, 10.093], [5.529, 7.576, 11.164], [7.524, 7.031, 5.92], [4.793, 2.851, 15.612], [1.113, 1.876, 14.097], [2.306, 0.413, 6.545], [1.83, 1.716, 10.471], [7.704, 5.474, 6.258], [7.001, 9.549, 9.101], [0.225, 5.644, 6.051], [2.143, 3.384, 6.315], [7.676, 8.526, 6.481], [5.615, 3.677, 8.097], [6.231, 4.824, 5.851], [2.024, 1.841, 5.812], [4.847, 6.642, 9.966], [10.198, 1.176, 9.057], [0.423, 7.21, 5.595], [0.58, 5.734, 7.645], [1.295, 9.807, 5.879], [1.266, 4.502, 5.486], [0.193, 8.676, 6.32], [6.606, 5.385, 13.277], [4.275, 4.217, 14.916], [8.731, 1.499, 9.617], [7.676, 4.282, 12.663], [7.301, 0.695, 15.977], [1.974, 7.417, 12.52], [3.11, 8.492, 13.057], [8.766, 6.316, 22.824], [9.21, 7.297, 19.672], [7.016, 9.068, 24.597], [5.269, 7.779, 24.218], [3.336, 7.645, 17.493], [1.77, 3.796, 22.634], [-0.059, 4.72, 20.868], [3.52, 1.386, 24.656], [5.727, 0.204, 15.933], [9.317, 2.104, 19.685], [8.662, 4.826, 18.824], [8.772, 2.537, 24.222], [0.018, -0.048, 23.123], [5.274, 3.787, 22.637], [0.022, 1.386, 24.651], [5.327, 5.595, 19.002], [0.05, 9.873, 21.016], [3.439, -0.068, 20.998], [8.767, 7.78, 24.216], [4.846, 1.601, 17.357], [3.513, 9.07, 24.592], [7.017, 6.628, 24.644], [7.203, 1.717, 17.315], [1.542, 9.72, 18.647], [3.584, 4.989, 20.909], [7.116, -0.073, 21.02], [7.018, 5.196, 23.117], [2.458, 9.408, 16.962], [7.044, 5.121, 20.968], [1.942, 4.974, 18.592], [8.704, 8.993, 20.571], [8.244, 9.91, 16.035], [1.902, 9.069, 20.471], [3.515, 6.63, 24.643], [3.518, 3.825, 24.589], [7.569, 1.11, 19.248], [2.081, 1.316, 12.413], [0.014, 9.071, 24.588], [3.516, 5.199, 23.117], [0.162, 5.841, 19.101], [4.431, 2.829, 18.959], [7.022, 1.384, 24.658], [3.519, -0.048, 23.13], [0.02, 3.826, 24.585], [7.26, 6.404, 19.172], [5.272, 9.038, 22.639], [1.769, 6.318, 22.82], [5.272, 2.534, 24.224], [1.771, 1.066, 22.835], [3.85, 8.055, 20.17], [5.268, 6.312, 22.827], [1.486, 7.18, 19.885], [1.766, 9.042, 22.634], [8.77, 3.791, 22.634], [1.771, 2.538, 24.22], [5.271, 1.063, 22.842], [5.243, 9.476, 20.447], [7.7, 1.526, 14.654], [8.769, 1.066, 22.838], [7.02, -0.051, 23.13], [8.667, 10.008, 18.918], [6.842, 2.659, 20.348], [-0.138, 6.248, 17.199], [1.767, 7.782, 24.213], [6.748, 8.07, 20.172], [5.284, 4.03, 20.352], [0.017, 5.201, 23.112], [7.023, 3.824, 24.592], [8.762, 9.041, 22.637], [8.659, 3.728, 20.535], [3.338, 6.335, 19.148], [0.018, 6.63, 24.639], [9.944, 8.352, 12.674], [2.704, 4.052, 14.346], [8.61, 4.894, 16.179], [0.923, 9.055, 15.875], [4.309, 3.827, 10.937], [5.519, 1.208, 13.694], [7.413, 6.934, 17.345], [1.777, 6.358, 15.548], [6.239, 2.239, 11.624], [0.103, 4.33, 14.789], [4.405, 8.33, 12.028], [9.506, 8.487, 17.319], [5.556, 0.202, 18.861], [1.854, 2.707, 20.156], [9.842, -0.162, 14.16], [5.559, 7.538, 15.948]]}, "run_times": ["melt and quench of 2 cells with the learned potential PET-MAD, 64 runs (160 atoms): 2,020 to 5,320 s each on 4 vCPUs (AMD EPYC, Intel Xeon).", "r²SCAN relaxation, 127 runs (160 atoms): 115 to 1,219 s each on 16 vCPUs (AMD EPYC, Intel Xeon).", "HSE06 single point, 4 runs (160 atoms): 393 to 486 s each on 16 vCPUs (AMD EPYC)."]}